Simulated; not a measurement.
{"defect": "a vacancy of N", "passivant": "O", "place": "0.3 Å into the amorphous Si₃N₄ from interface 1, Si(001) under Si₃N₄", "stack": "Si₃N₄ on Si(001)", "series": ["the passivants of one N vacancy (at N211, a vacancy of N) in a stack of Si₃N₄ on Si(001), by the passivant", "O at the N vacancy of amorphous Si₃N₄ in a stack of Si₃N₄ on Si(001), by its depth at interface 1, Si(001) under Si₃N₄"], "model": "The clean cell has 253 atoms and is 11.5 × 11.5 Å in the plane. It repeats 19 Å of Si and 10 Å of amorphous Si₃N₄, with no vacuum. In the plane the Si has r²SCAN's lattice constant (a = 5.444 Å). The film is one small network of about 2.9 g/cm³, which stands in for the glass. 12% of its atoms are H, which its band edges and permittivity leave out. The channel's atoms with one, two and three bonds to N number 1, 6 and 2 at interface 1, and 2, 5 and 3 at interface 2. The cell has one twofold N atom and one fourfold N atom. The cell is one of 48 networks that were annealed by switching bonds under a model of springs, with 18 H atoms on chosen sorts of site. The learned potential PET-MAD relaxed the lowest, and r²SCAN chose among eight for a low energy, a clean gap, a small field in the channel and a usual density. The cell was aged until 47 anneals and pushes with PET-MAD proposed nothing that r²SCAN put 0.01 eV lower. r²SCAN then relaxed its atoms and its period. A real interface has many local structures, and this is only one.", "method": "Plane-wave PAW DFT in our DFT code, with waves that fade out about a cutoff of 510 eV and end at 561, the one k-point (¼, ¼, ¼) and 0.01 eV of Gaussian smearing. The meta-GGA r²SCAN and the screened hybrid HSE06 each relaxed all the atoms, at a fixed lattice. The learned potential PET-MAD, which knows no charge, relaxed 132 starts of the bare defect and 52 with the passivant, and proposed their forms. Rough neutral single points, and then the relaxed states' orbitals, suggested which charges could be stable with the Fermi level between about -1.5 and 2.7 eV on HSE06's scale below. No charge past ±4 was tried, nor past ±2 in a cell that differs from the clean one only by an O atom or an added H. r²SCAN relaxed the likeliest forms, and any that were built by rule, with the charge +3, +1, 0, −1, −2 or −3 when bare and +1, 0 or −1 with the passivant. In each charge that the bare defect or the passivated one held, it also relaxed any new form among the lowest two that another learned potential found from those forms and 32 or more distortions. For the bare and the passivated defect that search had two rounds, whose starts and forms are counted together, repeats included. The second had more and other distortions, and handed up to twice as many forms to r²SCAN. At the last, a form in which the passivant had left the vacancy also counted if its charge lay at either of them. Where the passivant lay over 1.2 Å above or below the vacancy, and the fitted dipole put the charge towards that, the model of the images was centred where that dipole was least, of five points from one to the other. At the last, one or more charges were also relaxed from the next charge's atoms. HSE06 relaxed the lowest of them, and further starts. Each charge's lowest state was then solved again with a free spin and a search for lower electronic states. A charge counts only if it stays at the defect, and its periodic images are removed by this study's own solution of Komsa and Pasquarello's model for layered dielectrics. The single points are only of the charges that HSE06 holds. So small a cell can't show a shallow level. A layer's band edges are calculated apart, in the same functional on a k-mesh, and lined up by the potential at its inner atoms. They are the bulk material's, and lack a thin layer's confinement, though a monolayer's are those of the lone sheet. A crystal's have r²SCAN's shift from spin–orbit coupling, which nothing else has, and a glass's lie in the tails of its bands. No energy has vibrations or temperature.", "known_errors": "Against 10 measured activation energies of H₂'s reaction with dangling bonds and of the H's loss, with zero-point terms, HSE06 was 0.35 eV off on average (16% of their size). That missed our marks, but beat predicting no change between like cases. The others' mean misses were: HISS 0.36 eV (17%), r²SCAN 0.39 eV (18%). At the Si and Ge of a channel, its barriers counted from H₂ in the gas were on average 0.33 eV too low (21%), and its energies to free an H atom 0.48 eV too high (18%). Some of the measured barriers count from H₂ dissolved in the oxide, which could move that first error by 0.1 eV (6%) either way. Those are all in Si, SiGe, SiC or SiO₂, and no other material's, passivant's or step's energy was checked. r²SCAN's anharmonic X–H stretches were on average 2.6% from 12 measured ones, some of them on free surfaces. That failed our check, as it did no better between like cases than predicting no change. Against 10 measured levels of dangling bonds at Si and SiC under SiO₂, HSE06 was 0.58 eV off on average (28% of the gap). That failed our check, as it did no better between like cases than predicting no change. On Si its +1/0 levels were on average 0.31 eV too low (28%), and its 0/−1 levels 0.13 eV too high (12%). On SiC those of a C adatom over a second-layer C, which may not be the measured centre, were 2.01 eV too high (62%). Against 46 measured levels of main-group defects in bulk crystals, placed in the middle of such stacks' channels, HSE06 gave a value for 43, and was 0.13 eV off on average (7% of the gap). That missed our marks, but beat predicting no change between like cases. Against 24 measured levels of transition metals placed likewise, HSE06 was 0.18 eV off on average (13% of the gap). That passed our check. Against 9 measured levels in insulators, which are less surely assigned, HSE06 gave a value for 7, and was 0.54 eV off on average (8% of the insulator's calculated gap), mostly too low. That missed our marks, but beat predicting no change between like cases. Against 36 measured valence offsets at insulators, HSE06 was 0.73 eV off on average (36% of their size), mostly too low. That missed our marks, but beat predicting no change between like cases. HSE06's isotropic hyperfine couplings were a median of 22% from 9 measured ones. That missed our marks, but beat predicting no change between like cases. This stack's HSE06 barrier for holes from Si into amorphous Si₃N₄, as a mean over its interfaces, is 0.43 eV (23%) under the median of 5 laboratories' measurements. This stack's HSE06 barrier for electrons from the valence edge of Si into amorphous Si₃N₄, as a mean over its interfaces, is 0.20 eV (6%) under one laboratory's measurement. At the nitride's K centre (a dangling bond on Si with three N behind it), HSE06 had the neutral's spin on that Si, as measured, at 6 of 6 sites, and the measured negative U at 2 of 6 sites (with no value at 1). The mean of its two levels was 1.22 eV too low (27% of the gap). This is no independent check. A 4×4 k-mesh moved r²SCAN's formation energies of seven defects by up to 0.03 eV (about 1%) in a stack on Si that is 12 Å wide, and a Si vacancy's by 0.18 eV (about 5%) in one of 11 Å. The search for forms had one round unless the method says two, and it can miss a lower one, above all in a glass. After one round, a harder search put some charge over 0.1 eV lower in r²SCAN in 18 of 70 random defects, by 0.55 eV on average (19% of those formation energies) and up to 1.3. After two, a third round did so in 8 of 50 others, by 0.47 eV on average (23% of those formation energies) and up to 1.0. A state with fewer than two unpaired electrons had our DFT code's light search for lower electronic states, and its standard one lowered none of 180 such states. In 139 defects, VASP's r²SCAN levels on the same structures differed by 0.02 eV on average (0.8% of the first layer's HSE06 gap). In 73 cases drawn at random, a wider search from another seed found a passivated form over 0.1 eV lower in r²SCAN for 21, by up to 3.44 eV (74% of its binding energy). In 69 cases, VASP's r²SCAN binding energy on the same structures differed by 0.03 eV on average (0.5%).", "notes": ["In HSE06's charge +1 and 0 the passivated vacancy has moved or spread, by the test that the bare one has. Such a charge's energies and levels include that rearrangement.", "Bare: In r²SCAN charge +1 lies 3.97 eV lower, by its relaxation alone, once the defect has moved to a site nearby, which isn't counted here.", "Bare: In HSE06's charge 0 and −1 one of the stack's own H atoms has left its bond (Si121–H122), which makes another defect. Its energy and levels include that reaction.", "Bare: The defect may have further levels in its own layer's wider gap, since a charge whose orbital lies in the bands of Si can't be kept on it here.", "With the passivant: In HSE06 these atoms have left their sites in the clean stack, by up to 3.2 Å: in charge +1 and 0, O254 and N218; in charge −1, O254. The energies and levels of such a charge include that rearrangement.", "With the passivant: In HSE06's charge −1 one of the stack's own H atoms has left its bond (Si121–H122), which makes another defect. Its energy and levels include that reaction.", "With the passivant: The defect may have further levels in its own layer's wider gap, since a charge whose orbital lies in the bands of Si can't be kept on it here.", "With the passivant: A level within about 1 eV of an edge of amorphous Si₃N₄ may be that of a carrier which the glass traps by itself, beside the defect.", "With the passivant: In charge +1 it lies 1.2 Å into the Si from interface 1, Si(001) under Si₃N₄.", "With the passivant: At a level outside the gap of Si, one of the two charges would in time give its carrier to those bands. It stays at the defect here, since this thin cell's gap is wider or its own atoms hold it.", "Bare: In a separate study of the same states, a cell of twice the area moved HSE06's level +1/0 by -0.28 eV (25% of the gap). So the levels aren't converged to better than that."], "conventions": "Edges, levels and orbitals count from each functional's own valence edge of Si, where that layer comes nearest to the bare defect. A built-in field makes that edge vary with depth, which moves any energy that changes the charge. A binding energy is what it takes to remove the passivant, and a reaction energy is negative where passivation gives energy off. An energy at an edge or at mid-gap has the Fermi level there in Si, and each defect in its lowest held charge. Atoms keep their numbers in the clean stack, added ones follow those, and z runs across the layers. Each near atom is at its periodic image nearest the defect, so a bond may cross the cell's edge. An IAO charge is an atom's charge in our DFT code's intrinsic atomic orbitals.", "band_edges_eV": {"HSE06": {"Si": {"valence": 0.0, "conduction": 1.13}, "amorphous Si₃N₄": {"valence": -1.5, "conduction": 2.94}}, "HISS": {"Si": {"valence": 0.0, "conduction": 1.41}, "amorphous Si₃N₄": {"valence": -1.78, "conduction": 3.5}}, "TASK": {"Si": {"valence": 0.0, "conduction": 1.0}, "amorphous Si₃N₄": {"valence": -1.39, "conduction": 3.12}}, "r²SCAN": {"Si": {"valence": 0.0, "conduction": 0.76}, "amorphous Si₃N₄": {"valence": -1.16, "conduction": 2.39}}, "G₀W₀ from HSE06, in the bulk crystal, on HSE06's scale, with no like correction to the defect's levels": {"known_error": "G₀W₀'s edges aren't shown to be better than the hybrids'.", "Si": {"conduction": 0.86}}}, "binding_energy_eV": {"against a free O atom": {"with both in charge −1": {"HSE06": 7.32, "HISS": 7.55, "r²SCAN": 7.68}}}, "effect on the gap of Si": {"bare, it has a deep level in the gap; with the passivant, it has the charge +1 across the gap, as a fixed charge or an ionised donor": ["HSE06", "HISS", "TASK", "r²SCAN"]}, "lowest_held_charges_as_the_Fermi_level_rises_through_that_gap": {"passivated": {"HSE06": ["+1"], "HISS": ["+1"]}}, "agreement_of_the_functionals": {"spread_of_the_binding_energy_at_mid-gap": "0.50 eV, or 5% of HSE06's binding energy", "all_give_the_reaction_with_the_elements_one_sign": true}, "bare_at_mid-gap_in_HSE06": [{"charge": "−1", "net_spin_moment_mu_B": 0, "atoms": [{"atom": "Si109", "bonds_angstrom": {"N219": 1.816, "Si100": 2.479, "Si105": 2.493, "Si181": 2.573}, "bond_angles_degrees": [98.6, 104.8, 105.2, 106.8, 119.2, 123.3], "iao_charge": 0.41, "iao_charge_in_the_clean_stack": 0.8}, {"atom": "Si174", "bonds_angstrom": {"H122": 1.471, "N226": 1.741, "N212": 1.75, "N239": 1.805}, "bond_angles_degrees": [88.9, 102.6, 114.9, 115.2, 116.7, 119.2], "iao_charge": 1.22, "iao_charge_in_the_clean_stack": 1.43}, {"atom": "Si181", "bonds_angstrom": {"N218": 1.746, "N245": 1.777, "N230": 1.781, "Si109": 2.573}, "bond_angles_degrees": [85.6, 94.4, 97.9, 109.3, 126.6, 135.4], "iao_charge": 1.13, "iao_charge_in_the_clean_stack": 1.44}, {"atom": "Si121", "bonds_angstrom": {"N218": 1.741, "N228": 1.83, "N201": 1.84}, "bond_angles_degrees": [89.6, 91.5, 92.9], "iao_charge": 0.75, "iao_charge_in_the_clean_stack": 1.25}, {"atom": "H122", "bonds_angstrom": {"Si174": 1.471}, "iao_charge": -0.14, "iao_charge_in_the_clean_stack": -0.14}], "distances_across_the_defect_angstrom": {"Si109–Si181": 2.57, "Si174–Si181": 3.0, "Si109–Si174": 3.29}, "new_bonds_angstrom": {"Si109–Si181": 2.57, "H122–Si174": 1.47}, "broken_bonds_angstrom": {"Si121–H122": 2.36}, "largest_move_of_a_host_atom_angstrom": {"within 5 Å": 1.94}, "included_correction_for_periodic_images_eV": 0.08}], "passivated_in_HSE06": [{"charge": "+1", "net_spin_moment_mu_B": 0, "atoms": [{"atom": "O254", "bonds_angstrom": {"Si109": 1.648, "Si100": 1.657}, "bond_angles_degrees": [145.5], "iao_charge": -0.9}, {"atom": "Si100", "bonds_angstrom": {"O254": 1.657, "Si115": 2.314, "Si93": 2.339, "Si92": 2.379}, "bond_angles_degrees": [94.2, 99.3, 112.1, 112.1, 114.5, 123.3], "iao_charge": 0.53, "iao_charge_in_the_clean_stack": -0.1}, {"atom": "Si109", "bonds_angstrom": {"O254": 1.648, "N219": 1.764, "Si181": 2.323, "Si105": 2.471}, "bond_angles_degrees": [98.0, 98.2, 105.3, 108.2, 111.6, 130.2], "iao_charge": 0.86, "iao_charge_in_the_clean_stack": 0.8}, {"atom": "Si182", "bonds_angstrom": {"N204": 1.631, "N231": 1.685, "N228": 1.701, "N141": 1.923}, "bond_angles_degrees": [103.1, 106.7, 107.3, 109.5, 110.5, 119.1], "iao_charge": 1.49, "iao_charge_in_the_clean_stack": 1.48}, {"atom": "N218", "bonds_angstrom": {"Si121": 1.697, "Si174": 1.743, "Si181": 1.763}, "bond_angles_degrees": [106.6, 123.6, 128.3], "iao_charge": -1.05, "iao_charge_in_the_clean_stack": -1.12}], "new_bonds_angstrom": {"Si100–O254": 1.66, "Si109–Si181": 2.32, "Si109–O254": 1.65, "N141–Si182": 1.92, "Si174–N218": 1.74}, "broken_bonds_angstrom": {"Si100–Si109": 3.16, "Si182–N218": 3.99}, "largest_move_of_a_host_atom_angstrom": {"within 5 Å": 1.53, "beyond": 0.87}, "included_correction_for_periodic_images_eV": 0.06, "near_atoms_angstrom": {"Si109": [-0.32, -0.11, -1.04], "Si181": [-0.04, 1.27, 0.8], "N219": [-0.9, -1.71, -0.57], "O254": [-1.57, 0.7, -1.75], "N245": [1.47, 1.98, 0.24], "N239": [-2.12, -0.1, 1.36], "Si186": [-1.88, -1.79, 0.89], "N218": [-1.41, 2.34, 0.49], "N230": [0.32, 1.25, 2.54], "N224": [2.49, -0.39, 1.58], "Si105": [1.46, 0.54, -2.62], "Si163": [2.8, 1.22, 1.04], "Si174": [-2.85, 1.38, 0.69], "N206": [0.49, -1.59, 3.13], "Si112": [-0.66, -3.04, -1.72], "Si177": [-0.19, -0.04, 3.6], "Si100": [-2.6, 0.75, -3.05], "Si121": [-1.28, 4.03], "N231": [1.21, 3.99, 1.97], "Si115": [-4.45, 0.08], "Si93": [-2.43, -1.08, -4.5], "N141": [1.21, -4.51, 2.58], "Si92": [-2.49, 2.82, -4.21], "N228": [-1.03, 5.43, 1.46], "Si182": [0.33, 5.34, 2.47], "N204": [-0.21, 5.1, 3.99]}}, {"charge": "0", "net_spin_moment_mu_B": 1, "atoms": [{"atom": "O254", "bonds_angstrom": {"Si181": 1.587, "Si109": 1.656}, "bond_angles_degrees": [134.4], "iao_charge": -0.9}, {"atom": "Si182", "bonds_angstrom": {"N204": 1.632, "N231": 1.682, "N228": 1.7, "N141": 1.921}, "bond_angles_degrees": [103.1, 107.1, 107.4, 109.3, 111.9, 117.7], "iao_charge": 1.48, "iao_charge_in_the_clean_stack": 1.48}, {"atom": "N218", "bonds_angstrom": {"Si121": 1.723, "Si181": 1.748, "Si174": 1.757}, "bond_angles_degrees": [110.7, 118.6, 126.9], "iao_charge": -1.06, "iao_charge_in_the_clean_stack": -1.12}], "new_bonds_angstrom": {"Si109–O254": 1.66, "N141–Si182": 1.92, "Si174–N218": 1.76, "Si181–O254": 1.59}, "broken_bonds_angstrom": {"Si182–N218": 4.06}, "largest_move_of_a_host_atom_angstrom": {"within 5 Å": 1.6, "beyond": 0.88}, "hirshfeld_spins": {"Si109": 0.24, "Si105": 0.14, "Si95": 0.06, "N219": 0.06}, "hyperfine_couplings_MHz": [{"atom": "Si109", "isotope": "Si-29", "isotropic": -385.8, "principal_values": [-435.1, -365.6, -356.8]}, {"atom": "Si105", "isotope": "Si-29", "isotropic": -251.6, "principal_values": [-278.2, -242.2, -234.3]}, {"atom": "Si95", "isotope": "Si-29", "isotropic": -92.7, "principal_values": [-103.9, -88.5, -85.8]}, {"atom": "N219", "isotope": "N-14", "isotropic": 41.0, "principal_values": [38.7, 39.0, 45.5]}], "localised_orbitals": [{"eV": 1.0, "spin": "up", "filling": 1.0, "share_on_the_near_atoms": 0.53, "largest_shares": {"Si109": 0.22, "Si105": 0.14, "Si95": 0.06, "N219": 0.05}}], "included_correction_for_periodic_images_eV": -0.06}, {"charge": "−1", "net_spin_moment_mu_B": 0, "atoms": [{"atom": "O254", "bonds_angstrom": {"Si121": 1.599, "Si118": 1.691}, "bond_angles_degrees": [127.1], "iao_charge": -0.9}, {"atom": "Si118", "bonds_angstrom": {"O254": 1.691, "N238": 1.754, "N209": 1.77, "Si116": 2.32}, "bond_angles_degrees": [88.3, 97.2, 102.6, 103.1, 123.1, 133.3], "iao_charge": 1.24, "iao_charge_in_the_clean_stack": 1.13}, {"atom": "N227", "bonds_angstrom": {"Si158": 1.666, "Si159": 1.677}, "bond_angles_degrees": [139.1], "iao_charge": -1.18, "iao_charge_in_the_clean_stack": -1.12}, {"atom": "Si121", "bonds_angstrom": {"O254": 1.599, "N218": 1.662, "N201": 1.736, "N228": 1.745}, "bond_angles_degrees": [95.5, 98.9, 101.4, 109.8, 115.0, 130.0], "iao_charge": 1.53, "iao_charge_in_the_clean_stack": 1.25}, {"atom": "H122", "bonds_angstrom": {"Si174": 1.461}, "iao_charge": -0.15, "iao_charge_in_the_clean_stack": -0.14}], "new_bonds_angstrom": {"Si109–Si181": 2.57, "Si118–O254": 1.69, "Si121–O254": 1.6, "H122–Si174": 1.46}, "broken_bonds_angstrom": {"Si118–N227": 2.56, "Si121–H122": 2.51}, "largest_move_of_a_host_atom_angstrom": {"beyond": 0.21}, "included_correction_for_periodic_images_eV": 0.09}], "higher_forms_with_the_passivant": {"charge +1": {"r²SCAN": [{"eV_higher": 0.4, "net_spin_moment_mu_B": 0, "new_bonds_angstrom": {"Si109–O254": 1.63, "N141–Si182": 1.91, "Si174–N218": 1.76, "Si181–O254": 1.59}, "broken_bonds_angstrom": {"Si182–N218": 4.06}}, {"eV_higher": 2.99, "net_spin_moment_mu_B": 0, "new_bonds_angstrom": {"Si109–O254": 1.85, "Si174–O254": 1.83}}, {"eV_higher": 3.26, "net_spin_moment_mu_B": 0, "new_bonds_angstrom": {"Si118–H122": 1.77, "Si121–O254": 1.8, "Si174–O254": 1.61, "Si181–N239": 1.95}}, {"eV_higher": 3.58, "net_spin_moment_mu_B": 0, "new_bonds_angstrom": {"Si93–Si109": 2.61, "Si100–O254": 1.75, "Si174–O254": 1.63, "Si181–N239": 1.96}, "broken_bonds_angstrom": {"Si93–Si100": 3.13}}]}, "charge 0": {"r²SCAN": [{"eV_higher": 1.98, "net_spin_moment_mu_B": 1, "new_bonds_angstrom": {"Si118–H122": 1.75, "Si121–O254": 1.78, "Si174–O254": 1.61, "Si181–N239": 1.97}}, {"eV_higher": 2.12, "net_spin_moment_mu_B": 1, "new_bonds_angstrom": {"Si109–O254": 1.64, "Si181–O254": 1.65}}, {"eV_higher": 2.29, "net_spin_moment_mu_B": 1, "new_bonds_angstrom": {"Si109–O254": 1.76, "H122–Si174": 1.49, "Si174–O254": 1.73, "Si181–N239": 1.87}, "broken_bonds_angstrom": {"Si121–H122": 2.35, "Si174–N239": 2.86}}, {"eV_higher": 2.5, "net_spin_moment_mu_B": 1, "new_bonds_angstrom": {"Si174–O254": 1.66, "Si181–O254": 1.77}}]}, "charge −1": {"HSE06": [{"eV_higher": 0.26, "net_spin_moment_mu_B": 0, "new_bonds_angstrom": {"Si109–Si181": 2.57, "Si118–H122": 1.78, "Si121–O254": 1.78, "Si174–O254": 1.62}}, {"eV_higher": 0.32, "net_spin_moment_mu_B": 0, "new_bonds_angstrom": {"Si109–O254": 1.74, "Si118–Si121": 2.39, "H122–Si174": 1.48, "Si174–O254": 1.71, "Si181–N239": 1.85}, "broken_bonds_angstrom": {"Si118–N227": 3.03, "Si121–H122": 2.56, "Si174–N239": 2.9}}], "r²SCAN": [{"eV_higher": 0.25, "net_spin_moment_mu_B": 0, "new_bonds_angstrom": {"Si109–O254": 1.74, "Si118–Si121": 2.39, "H122–Si174": 1.47, "Si174–O254": 1.71, "Si181–N239": 1.85}, "broken_bonds_angstrom": {"Si118–N227": 3.06, "Si121–H122": 2.58, "Si174–N239": 2.9}}, {"eV_higher": 1.13, "net_spin_moment_mu_B": 0, "new_bonds_angstrom": {"Si109–O254": 1.65, "Si181–N239": 1.96, "Si181–O254": 1.75}, "broken_bonds_angstrom": {"Si174–N239": 3.14}}, {"eV_higher": 1.21, "net_spin_moment_mu_B": 0, "new_bonds_angstrom": {"Si109–O254": 1.6, "Si181–O254": 1.61}}, {"eV_higher": 1.26, "net_spin_moment_mu_B": 0, "new_bonds_angstrom": {"Si118–H122": 1.77, "Si121–O254": 1.78, "Si174–O254": 1.6, "Si181–N239": 1.95}}, {"eV_higher": 1.61, "net_spin_moment_mu_B": 0, "new_bonds_angstrom": {"Si174–O254": 1.65, "Si181–O254": 1.75}}]}}, "run_times": ["r²SCAN relaxation in our DFT code, 21 runs (252 to 253 atoms): 48 to 460 s each on 16 vCPUs (AMD EPYC, Intel Xeon).", "search of the defect's forms with the learned potential PET-MAD, 4 runs (252 to 253 atoms): 270 to 1,486 s each on 16 vCPUs (AMD EPYC, Intel Xeon).", "r²SCAN single point with a search for lower states in our DFT code, 4 runs (252 to 253 atoms): 81 to 400 s each on 16 vCPUs (AMD EPYC, AMD EPYC 9755, Intel Xeon).", "r²SCAN rough single points on the proposed forms in our DFT code, 13 runs (252 to 253 atoms): 23 to 200 s each on 16 vCPUs (AMD EPYC, AMD EPYC 9755, Intel Xeon, Intel Xeon 6975P-C).", "relaxations with a learned potential, and not DFT, 12 runs (252 to 253 atoms): 4 to 17 s each on one shared H100.", "r²SCAN relaxation in our DFT code, 49 runs (252 to 253 atoms): 10 to 43 s each on one H100.", "r²SCAN single point with a search for lower states in our DFT code, 8 runs (252 to 253 atoms): 10 to 26 s each on one H100.", "HSE06 relaxation in our DFT code (253 atoms): 280 s on 16 vCPUs (AMD EPYC).", "HSE06 single point with a search for lower states in our DFT code (253 atoms): 389 s on 32 vCPUs (AMD EPYC).", "HSE06 relaxation in our DFT code, 11 runs (252 to 253 atoms): 15 to 34 s each on one H100.", "HSE06 single point with a search for lower states in our DFT code, 7 runs (252 to 253 atoms): 29 to 40 s each on one H100.", "HISS single point with a search for lower states in our DFT code, 6 runs (252 to 253 atoms): 46 to 55 s each on one H100.", "HISS single point with a search for lower states in our DFT code (253 atoms): 376 s on 32 vCPUs (AMD EPYC).", "TASK single point with a search for lower states in our DFT code, 6 runs (252 to 253 atoms): 11 to 19 s each on one H100.", "TASK single point with a search for lower states in our DFT code (253 atoms): 80 s on 16 vCPUs (AMD EPYC)."]}